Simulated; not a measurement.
{"formula": "Ba3Lu2IrO9", "space_group": "P-3m1", "property": "band gap", "method": {"name": "HSE06, without phonons or spin–orbit coupling", "program": "dft", "known_error": "In our one test on a magnet of a 4d or 5d metal HSE06's gap was about 2 eV wider than the measured one, and in 44 magnetic insulators of 3d metals it missed by 0.7 eV on average."}, "notes": ["Whether the gap is direct is judged in the zone of the magnetic cell, which is twice as large as the crystal's primitive cell and folds its bands.", "Spin–orbit coupling, which is left out, may change this gap.", "The remaining notes are on the crystal's structure and ground state.", "The magnetic orders were compared without spin–orbit coupling, which is strong on Ir, and can change which is lowest.", "r²SCAN can choose the wrong magnetic order, or give one to a crystal that really has none."], "caution": "The crystal's structure or ground state is in some doubt; see the notes after the results.", "values": {"band_gap_eV": 1.82, "gap_type": "indirect, but nearly direct", "least_direct_gap_eV": 1.83, "band_gap_with_spin_orbit_eV": null}, "structure": {"cell": {"a": 5.952, "c": 7.264}, "sites": [["Ba", "1a", 0, 0, 0], ["Ba", "2d", "1/3", "2/3", 0.3217], ["Lu", "2d", "1/3", "2/3", 0.8326], ["Ir", "1b", 0, 0, 0.5], ["O", "3e", 0.5, 0, 0], ["O", "6i", 0.1545, 0.8455, 0.6517]], "relaxed_in": "r²SCAN", "starting_structure": "a guess, made by putting other elements into another crystal's structure, and relaxing or resizing it with learned potentials"}, "ground_state": {"method": "r²SCAN", "program": "dft", "energy_above_hull_meV_per_atom": 0, "band_gap_eV": 0.8, "band_gap_with_spin_orbit_eV": 0.59, "magnetic_order": "antiferromagnetic"}, "notes_on_the_results": {"notes": ["HSE06 with spin–orbit coupling isn't set up here for magnets. The change that the coupling makes in r²SCAN would leave a gap of 1.60 eV, but what it does to this partly filled shell there needn't hold in HSE06.", "The remaining notes are on the crystal's structure and ground state.", "The ground state's band edges weren't searched for again with spin–orbit coupling, so its gap with that may be too wide."]}, "run_times": {"this_property": ["HSE06 single point with band energies (30 atoms, 18 k-points, bands at 12 k-points, spin-polarised): 2.8 min on 16 vCPUs (Intel Xeon)."]}}